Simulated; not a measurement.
{"formula": "Cs3Cu2I5", "space_group": "Pnma", "property": "orbital make-up of the electronic states", "method": {"name": "r²SCAN+rVV10, with Löwdin's projections of the states", "program": "our DFT code", "known_error": "In our tests on 61 crystals, our DFT code and VASP agreed within 0.05 eV on a centre and 1 point on a share nine times in ten, but another choice of orbitals often changes a share by 10 to 60% of itself, and typically moves a centre by 0.1 eV, or by 0.3 for an early metal's d and 0.7 for a metal's p."}, "notes": ["Our DFT code projects the states on free atoms' orbitals, made orthogonal by Löwdin's method, and our own script averages over energy, so counts and shares are approximate.", "A shell's centre is the mean energy of the middle 80% of its filled states, over all its element's atoms, and its marks are the means around their 10% and 90% points. Its count includes its share of the bonds, so a formally empty shell has one too.", "Energies are from the valence-band top, and states are counted down to −12 eV, or −17 for Cs 5p and I 5p. A shell may have gaps between its marks, so its centre is a mean and needn't be a level. Weight in a distant band can pull a mark far out, and the centre too.", "The shares of the highest filled and the lowest empty state are means over any states that are degenerate with them. Those within 0.3 eV can differ, since a flatter band nearby can outweigh that state.", "The empty d shell of Cs isn't projected on, so the other atoms' shares take in part of that weight.", "These states are calculated without spin–orbit coupling, which would split Cs 5p and I 5p.", "The remaining notes are on the crystal's structure and ground state.", "r²SCAN+rVV10 puts Cu's and Ag's filled d levels too high, so such a compound's gap is typically 1 to 2 eV too narrow, and can close."], "caution": "Some of these results are doubtful; see the notes after them.", "structure": {"cell": {"a": 10.089, "b": 11.576, "c": 14.145}, "sites": [["Cs", "4c", 0.0887, 0.25, 0.0505], ["Cs", "8d", 0.0521, 0.5107, 0.3224], ["Cu", "4c", 0.2118, 0.25, 0.4548], ["Cu", "4c", 0.2409, 0.25, 0.6268], ["I", "4c", 0.1593, 0.25, 0.7938], ["I", "4c", 0.2957, 0.25, 0.2841], ["I", "4c", 0.4615, 0.25, 0.0116], ["I", "8d", 0.1938, 0.5589, 0.0497]], "relaxed_in": "r²SCAN+rVV10", "starting_structure": "a measured one from the Crystallography Open Database"}, "values": {"filled_shells": {"Cs 5p": {"electrons_per_atom": 6.0, "centre_eV": -8.32, "lower_mark_eV": -8.4, "upper_mark_eV": -8.2}, "Cu 3d": {"electrons_per_atom": 9.9, "centre_eV": -1.19, "lower_mark_eV": -2.8, "upper_mark_eV": -0.3}, "I 5p": {"electrons_per_atom": 5.6, "centre_eV": -2.3, "lower_mark_eV": -3.7, "upper_mark_eV": -0.6}}, "shares_within_0.3_eV_of_the_valence_band_top_percent": {"Cu 3d": 59, "I 5p": 39, "the rest": 3}, "shares_within_0.3_eV_of_the_conduction_band_bottom_percent": {"I 5p": 11, "Cu 3d": 1, "the rest": 88}, "shares_of_the_highest_filled_state_percent": {"Cu 3d": 56, "I 5p": 42, "the rest": 3}, "shares_of_the_lowest_empty_state_percent": {"I 5p": 7, "Cu 3d": 1, "the rest": 92}}, "ground_state": {"method": "r²SCAN+rVV10", "program": "our DFT code", "energy_above_hull_meV_per_atom": 0, "magnetic_order": "none"}, "notes_on_the_results": {"notes": ["The highest energy at which Cs 5p holds most of the states is −8.15 eV, and the next band begins 3.45 eV above that.", "The rest of the states lies in shells that aren't named, such as most elements' outer s, or in no orbital, as between the atoms. At the conduction-band bottom it is so large that the named shells are a poor description. Most metals' empty p shells aren't projected on, so their neighbours' counts and shares take in part of that weight."]}, "run_times": {"this_property": ["Our DFT code, r²SCAN+rVV10 single point with density of states (40 atoms, 3×3×3 k-mesh, 120-point k-mesh for the density of states): 7.6 min on 16 vCPUs (AMD EPYC)."]}}